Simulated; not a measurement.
{"formula": "YMnO3", "space_group": "P6_3cm", "property": "relaxed structure and ground state", "method": {"name": "PBE", "program": "VASP 6.6.1", "in_general": "The crystal is relaxed with density functional theory in VASP, a plane-wave PAW code, using PBE, a GGA functional, with spin. DFT starts from a learned potential's guess (PET-MAD or PET-OMat) where that lies near the starting structure, and from the starting structure too where the guess goes far. A few collinear magnetic orders are tried wherever a moment survives, and the relaxation keeps the starting symmetry unless such an order lowers it. All this is at 0 K, for perfectly ordered crystals, without zero-point energy, spin–orbit coupling, a Hubbard U or long-range dispersion forces. VASP gives the energies, forces and stresses, and our own optimiser moves the atoms and the cell, with the stress corrected for the finite cutoff."}, "structure": {"cell": {"a": 6.149, "c": 11.503}, "sites": [["Y", "2a", 0, 0, 0], ["Y", "4b", "1/3", "2/3", 0.0451], ["Mn", "6c", 0.3342, 0, 0.2765], ["O", "2a", 0, 0, 0.2992], ["O", "4b", "1/3", "2/3", 0.2581], ["O", "6c", 0.3067, 0, 0.1135], ["O", "6c", 0.3596, 0, 0.4393]], "relaxed_in": "PBE", "starting_structure": "a measured one from the Crystallography Open Database", "before_relaxation": {"space_group": "P6_3cm", "cell": {"a": 6.139, "c": 11.407}, "sites": [["Y", "2a", 0, 0, 0], ["Y", "4b", "1/3", "2/3", 0.0408], ["Mn", "6c", 0.3352, 0, 0.2743], ["O", "2a", 0, 0, 0.2961], ["O", "4b", "1/3", "2/3", 0.2557], ["O", "6c", 0.3083, 0, 0.1116], ["O", "6c", 0.3587, 0, 0.4371]]}}, "values": {"volume_Å3_per_atom": 12.56, "density_g_per_cm3": 5.07, "formation_energy_eV_per_atom": -2.667, "band_gap_eV": 0.61, "least_direct_gap_eV": 0.62, "magnetic_order": "antiferromagnetic", "net_spin_moment_μB_per_formula_unit": 0.0, "largest_atomic_spin_moment_μB": 3.06}, "measured": ["Measured at 293 K: a = 6.139 Å and c = 11.407 Å (Acta Crystallographica C, 2001; COD 2011820). The relaxed volume is 1.2% larger. In the measured cell, the relaxed fractional coordinates put every atom within 0.03 Å of its measured place."], "notes_on_the_results": {"notes": ["Relaxed YMnO₃: space group P6_3cm, 30 atoms in the primitive cell, 12.56 Å³ per atom, 5.07 g/cm³", "Neighbours: Y1 and Y2 have 7 O at 2.28 to 2.45 Å [more O from 3.30 Å]. Mn has 5 O (2 at 1.88, 2 at 2.06 and 1 at 2.07 Å) [MnO₅ trigonal bipyramid]. O1 and O2 have 3 Mn at 2.06 to 2.07 Å and 1 Y at 2.31 to 2.45 Å. O3 and O4 have 1 Mn at 1.88 Å and 3 Y at 2.28 to 2.32 Å. The shortest Y–Mn distance is 3.29 Å, Mn–Mn 3.55 Å and Y–Y 3.55 Å.", "Formation energy: −2.667 eV per atom, from hcp Y (space group P6_3/mmc), α-Mn (space group I-43m, taken as ferrimagnetic, unlike the real metal) and O₂ molecules.", "Magnetism: undecided, since the lowest states are too close to rank with confidence. One has a net moment of 1.3 μB per formula unit, and the results here are for another, which is antiferromagnetic, with no net moment. Spins are opposed in 2/3 of the Mn–Mn pairs at 3.55 Å. The moments within atomic spheres, whose radii are about 0.4 of each atom's shortest bond and so grow with it, are Mn ±3.06 and ±2.96; O4 ±0.03 μB.", "This is the lowest state found from 11 collinear starts. On the structure relaxed from parallel spins, rougher runs with fewer k-points give the states these energies in meV per Mn, by the share of Mn–Mn pairs that are opposed: this order (2/3 at 3.57 Å and 5/9 at 6.10 Å), −57; 2/3 at 3.57 Å and 4/9 at 6.10 Å, −57; 2/3 at 3.57 Å and 2/3 at 6.10 Å, −54; 4/9 at 3.57 Å and 7/9 at 6.10 Å, −35; parallel, 0. With each relaxed and with the full k-points, this state lies 61 meV per Mn below parallel spins. The list leaves out further states, from −30 up. In the list, the state at 0 is a metal.", "Band gap (PBE): 0.61 eV, indirect, from L to Γ. The least direct gap is 0.62 eV, at Γ."]}, "run_times": {"this_calculation": ["VASP, PBE single point, 19 runs (spin-polarised): from 2.3 min (30 atoms, 75 k-points, light settings) to 56 min (60 atoms, 54 k-points) on 32 vCPUs, summing to 4.3 h.", "The learned potential PET-OMat, finite-difference Hessian to precondition DFT's relaxation, 4 runs: from 12 s to 16 s (both of those: 30 atoms) on 4 vCPUs (AMD EPYC), summing to 57 s.", "VASP, PBE relaxation, 4 runs (spin-polarised): from 14 min (30 atoms, 32 k-points, 4 steps) to 3.3 h (60 atoms, 16 k-points, 11 steps) on 32 vCPUs, summing to 4.2 h.", "VASP, PBE single point with band energies (30 atoms, 108 k-points, bands at 247 k-points, spin-polarised): 1.8 h on 32 vCPUs (AMD EPYC).", "Together these used 329 vCPU-hours."]}}